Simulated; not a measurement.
{"formula": "K3NiNp2O9", "space_group": "P3m1", "property": "electric field gradients and quadrupole couplings", "method": {"name": "r²SCAN+U (U = 2.4 eV on Ni and 1 eV on Np)", "program": "our DFT code", "known_error": "In our tests on 74 crystals, none a known magnet or with a U, 83 quadrupole couplings lay typically 10% from the measured ones, but small ones can be far off, and in four salts with nearly degenerate d orbitals Fe's Mössbauer splittings were mostly 1.6 to 3 times too large."}, "notes": ["The gradients are for atoms at rest. Vzz is the tensor's principal value of largest size. A coupling is the size of eQVzz/h, for the isotope's tabulated quadrupole moment Q (Stone, IAEA, INDC(NDS)-0833, 2021). A site's number counts its element's sites in the structure's order.", "Spin–orbit coupling is left out, which can move the gradients at and beside Np. In our tests it moved some heavy elements' by next to nothing, and Bi's in Bi₂Se₃ by over half.", "The gradient at Ni is less sure than the known error says. In our repeats of gradients over 0.3 × 10²¹ V/m² that passed our other checks, our DFT code's and VASP's sizes differed by over a quarter at 17 of 48 sites of Ni and 12 of 44 of Ir, against 4% of all others.", "The gradients are those of the magnetic state, whose order, uneven filling of the orbitals or slight distortion can give a site a gradient or an asymmetry that the structure's symmetry forbids. Where it makes a site's atoms differ, the largest is given. An NQR line leaves out the hyperfine field of that order, which would split it.", "The remaining notes are on the crystal's structure and ground state.", "The ground state's moments on neptunium are the spins alone, without the orbital moments that spin–orbit coupling brings. The real moments on neptunium, and their order, may be quite different, or they may vanish.", "In our tests on oxides, the gap in r²SCAN with a U missed measured ones by 0.5 eV on average, and was about as often too wide as too narrow.", "With spin–orbit coupling a gap in r²SCAN+U is usually too narrow, so it needn't be nearer the real one than the gap without.", "r²SCAN+U can choose the wrong magnetic order, or give one to a crystal that really has none.", "With a U, an order of the d orbitals can distort a crystal far more than it really does."], "caution": "The crystal's structure or ground state is in some doubt; see the notes after the results.", "values": {"sites": {"K1": {"Vzz_1e21_V_per_m2": -0.69, "asymmetry": 0.0, "Vzz_axis": "along c", "isotope": "39K", "quadrupole_coupling_size_MHz": 1.01, "highest_NQR_line_MHz": 0.503}, "K2": {"Vzz_1e21_V_per_m2": 0.68, "asymmetry": 0.0, "Vzz_axis": "along c", "isotope": "39K", "quadrupole_coupling_size_MHz": 0.996, "highest_NQR_line_MHz": 0.498}, "K3": {"Vzz_1e21_V_per_m2": 0.22, "asymmetry": 0.0, "Vzz_axis": "along c", "isotope": "39K", "quadrupole_coupling_size_MHz": 0.325, "highest_NQR_line_MHz": 0.163}, "Ni": {"Vzz_1e21_V_per_m2": -0.01, "asymmetry": 0.0, "isotope": "61Ni", "quadrupole_coupling_size_MHz": 0.039, "highest_NQR_line_MHz": 0.02}, "Np1": {"Vzz_1e21_V_per_m2": null}, "Np2": {"Vzz_1e21_V_per_m2": null}, "O1": {"Vzz_1e21_V_per_m2": 4.93, "asymmetry": 0.03, "isotope": "17O", "quadrupole_coupling_size_MHz": 3.05, "highest_NQR_line_MHz": 0.916}, "O2": {"Vzz_1e21_V_per_m2": 5.52, "asymmetry": 0.05, "isotope": "17O", "quadrupole_coupling_size_MHz": 3.42, "highest_NQR_line_MHz": 1.03}, "O3": {"Vzz_1e21_V_per_m2": 4.72, "asymmetry": 0.05, "isotope": "17O", "quadrupole_coupling_size_MHz": 2.92, "highest_NQR_line_MHz": 0.876}}}, "structure": {"cell": {"a": 5.827, "c": 7.176}, "sites": [["K", "1a", 0, 0, 0], ["K", "1b", "1/3", "2/3", 0.3378], ["K", "1c", "2/3", "1/3", 0.653], ["Ni", "1a", 0, 0, 0.4911], ["Np", "1b", "1/3", "2/3", 0.8181], ["Np", "1c", "2/3", "1/3", 0.1774], ["O", "3d", 0.1713, 0.8287, 0.6661], ["O", "3d", 0.4974, 0.5026, 0.9914], ["O", "3d", 0.8314, 0.1686, 0.3281]], "relaxed_in": "r²SCAN+U (U = 2.4 eV on Ni and 1 eV on Np)", "starting_structure": "a calculated one from the Alexandria database"}, "ground_state": {"method": "r²SCAN+U", "program": "our DFT code", "energy_above_hull_meV_per_atom": 78, "magnetic_order": "antiferromagnetic"}, "notes_on_the_results": {"notes": ["In 10²¹ V/m², Vzz comes out as +2.89 (asymmetry 0.00) at Np1 and +5.59 (asymmetry 0.00) at Np2. That isn't given as a value, since the f shell may be partly filled, and this calculation can't be relied on for which of its orbitals are filled.", "The remaining notes are on the crystal's structure and ground state.", "The crystal's relaxation began in space group P-3m1 with 15 atoms in the primitive cell, and didn't keep that symmetry.", "The electrons with a U may settle in several states, and this is the lowest that a search found in this cell."]}, "run_times": {"this_property": ["Our DFT code, r²SCAN+U single point with electric field gradients (30 atoms, 144 k-points, spin-polarised): 73 s on 16 vCPUs (Intel Xeon)."]}}